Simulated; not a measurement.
{"formula": "Zr2Al", "space_group": "P6_3/mmc", "property": "electric field gradients and quadrupole couplings", "method": {"name": "r²SCAN", "program": "dft", "known_error": "In our tests on 74 crystals, 83 quadrupole couplings of various elements lay typically 10% from the measured ones, and within 25% four times in five, though small ones can be far off."}, "notes": ["The gradients are for atoms at rest. Vzz is the tensor's principal value of largest size. A coupling is the size of eQVzz/h, for the isotope's tabulated quadrupole moment Q (Stone, IAEA, INDC(NDS)-0833, 2021). A site's number counts its element's sites in the structure's order."], "caution": "Some of these results are doubtful; see the notes after them.", "structure": {"cell": {"a": 4.899, "c": 5.937}, "sites": [["Zr", "2a", 0, 0, 0], ["Zr", "2c", "1/3", "2/3", 0.25], ["Al", "2d", "1/3", "2/3", 0.75]], "relaxed_in": "r²SCAN", "starting_structure": "a calculated one from the Materials Project"}, "values": {"sites": {"Zr1": {"Vzz_1e21_V_per_m2": 3.0, "asymmetry": 0.0, "isotope": "91Zr", "quadrupole_coupling_size_MHz": 12.7, "highest_NQR_line_MHz": 3.82}, "Zr2": {"Vzz_1e21_V_per_m2": 4.12, "asymmetry": 0.0, "isotope": "91Zr", "quadrupole_coupling_size_MHz": 17.5, "highest_NQR_line_MHz": 5.26}, "Al": {"Vzz_1e21_V_per_m2": 0.65, "asymmetry": 0.0, "Vzz_axis": "along c (towards a neighbouring Zr)", "isotope": "27Al", "quadrupole_coupling_size_MHz": 2.3, "highest_NQR_line_MHz": 0.691}}}, "ground_state": {"method": "r²SCAN", "program": "dft", "energy_above_hull_meV_per_atom": 11, "magnetic_order": "none"}, "notes_on_the_results": {"notes": ["By Löwdin's projections, Al's p orbital along the axis of Vzz holds 0.83 electrons, and the two across it 0.86 each on average. These counts move charge from anions to cations, so they compare only between sites with like neighbours, and to about 0.03 electron. So small an imbalance says little about the gradient.", "At Zr1 and Zr2, a coarser mesh of k-points may change the gradient by up to a quarter, or by 0.04 × 10²¹ V/m² where it is small.", "The remaining notes are on the crystal's structure and ground state.", "Learned potentials relaxed some other structures of this formula and put them higher, and DFT didn't calculate them, so one may still be lower."]}, "run_times": {"this_property": ["r²SCAN single point with electric field gradients (6 atoms, 4,046 k-points): 6 s on 16 vCPUs (AMD EPYC).", "r²SCAN single point with electric field gradients (6 atoms, 1,859 k-points): 6 s on 4 vCPUs (AMD EPYC).", "r²SCAN single point (6 atoms, 900 k-points): 4 s on 4 vCPUs (AMD EPYC).", "Together these used 2.3 vCPU-minutes."]}}